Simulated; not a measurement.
{"formula": "Mg3MoO6", "space_group": "R3", "property": "pair of antisites", "of": {"defect": "Mg and Mo on each other's sites", "charge": 0}, "method": {"name": "r²SCAN supercell, relaxed in a fixed cell", "program": "dft", "known_error": "It wasn't checked against measurement; in our tests larger cells changed it by up to 0.52 eV, and may change it by more where the two atoms aren't neighbours or leave their sites."}, "notes": ["Two nearby atoms of unlike elements, from among Mg and Mo, were exchanged in a supercell of 80 atoms that repeats every 10.3 Å, and all atoms were relaxed in the fixed cell.", "Only the neutral defect was calculated, though in a crystal with a gap a charged one may cost less.", "An element's sites are numbered in the order in which the structure lists them.", "The remaining notes are on the crystal's structure and ground state.", "The gap in r²SCAN is typically 20 to 30% too narrow, by our tests."], "structure": {"cell": {"a": 5.125, "c": 13.8}, "sites": [["Mg", "3a", 0, 0, 0], ["Mg", "3a", 0, 0, 0.2163], ["Mg", "3a", 0, 0, 0.505], ["Mo", "3a", 0, 0, 0.7085], ["O", "9b", 0.034, 0.3337, 0.7737], ["O", "9b", 0.0453, 0.6736, 0.2799]], "relaxed_in": "r²SCAN", "starting_structure": "a calculated one from the Alexandria database"}, "values": {"energy_to_exchange_two_nearby_atoms_eV": 2.39}, "ground_state": {"method": "r²SCAN", "program": "dft", "energy_above_hull_meV_per_atom": 44, "magnetic_order": "none"}, "notes_on_the_results": {"notes": ["The cheapest pair is Mg1–Mo (3.01 Å), whose exchange takes 2.39 eV.", "The mean distance to the atoms that were nearest to each site goes from 2.10 to 1.95 Å with Mo on Mg1's site (6 O, which end at 1.75 to 2.29 Å) and from 1.93 to 2.13 Å with Mg on Mo's site (6 O, which end at 1.93 to 2.52 Å). Those atoms are each site's nearest before the swap, and needn't be so afterwards. The distances that shorten by 0.4 Å or more, to under 3.6 Å, are 2 O–O from 3.20 to 2.78 Å.", "The crystal's gap in r²SCAN is 2.82 eV, and the swap leaves 12.0 electrons in it, about 0.6 eV above the valence band (from 0.3 to 0.9 eV in this cell). Its empty levels lie down to about 0.1 eV under the conduction band, and further filled levels lie up to about 0.2 eV above the valence band.", "A learned potential (PET-OMat) gave DFT its first guesses, and found no other low minimum by pushing the atoms around this pair, leaving aside any in which it goes back. Also relaxed: Mg3–Mo (2.81 Å), 0.09 eV higher. Further pairs were relaxed only with that potential, which puts Mg2–Mo (3.68 Å) and Mg2–Mo (3.82 Å) higher, though it can misrank them."]}, "run_times": {"this_property": ["The learned potential PET-OMat, relaxations of a supercell with an antisite pair (80 atoms, 4 defect positions): 59 s on 16 vCPUs (AMD EPYC).", "r²SCAN relaxation in a fixed cell, 3 runs (80 atoms, 2×2×2 k-mesh, 5 steps): 16 to 27 s each on 16 vCPUs (AMD EPYC), summing to 65 s.", "r²SCAN single point, 6 runs (80 atoms): from 17 s (2×2×2 k-mesh, spin-polarised) to 43 s (25 k-points) on 16 vCPUs (AMD EPYC), summing to 2.7 min.", "r²SCAN single point (10 atoms, 200 k-points): 9 s on 4 vCPUs (AMD EPYC).", "r²SCAN single point (10 atoms, 4×4×4 k-mesh): 5 s on 4 vCPUs (Intel Xeon Platinum 8488C).", "Together these used 77 vCPU-minutes.", "Its runs, timed or not, include those on the perfect crystal."]}}